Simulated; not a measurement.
{"formula": "LaY2As2", "space_group": "P4/mbm", "property": "relaxed structure and formation energy", "method": {"name": "r²SCAN+rVV10", "program": "dft", "known_error": "On compounds with a large volume per atom in our tests, it missed measured formation enthalpies by 0.06 eV per atom and volumes by 1.7% on average. Its competing phases and elements may have used any of our builds. Put on one zero, their energies agreed within 0.13 meV per atom in nine of ten, but about one magnetic run in fifty ended in another state."}, "notes": ["A learned potential took the relaxation's first steps, and DFT finished it. No distortion of lower symmetry was looked for, except any that an order of spins or orbitals brings, so the crystal may be unstable against one.", "The hull is built from a list of measured and predicted phases of these elements, in the same method. Most of those were relaxed by a learned potential and then loosely by DFT, which in a few left the potential's cell as it was.", "In our tests the cohesive energies of 22 transition metals missed by 0.4 eV per atom on average, and a compound carries its elements' errors in proportion.", "The states at the Fermi level are averaged over about 0.1 eV.", "Our list of phases has no other structure of this formula, so none was compared."], "caution": "Some of these results are doubtful; see the notes after them.", "structure": {"cell": {"a": 8.029, "c": 3.889}, "sites": [["La", "2a", 0, 0, 0], ["Y", "4h", 0.1526, 0.6526, 0.5], ["As", "4g", 0.3529, 0.8529, 0]], "relaxed_in": "r²SCAN+rVV10", "before_relaxation": {"source": "a calculated one from the Alexandria database", "space_group": "P4/mbm", "cell": {"a": 8.038, "c": 3.911}, "sites": [["La", "2a", 0, 0, 0], ["Y", "4h", 0.1549, 0.6549, 0.5], ["As", "4g", 0.3552, 0.8552, 0]]}}, "values": {"formation_energy_eV_per_atom": -1.346, "energy_above_hull_meV_per_atom": 120, "cohesive_energy_eV_per_atom": 5.15, "band_gap_eV": 0.0, "states_at_fermi_level_per_eV_per_atom": 0.35, "unenhanced_sommerfeld_coefficient_mJ_per_K2_per_mol_of_atoms": 0.82, "density_g_per_cm3": 6.18, "volume_Å3_per_atom": 25.07, "magnetic_order": "antiferromagnetic", "kind_of_order_is_decided_in_this_method": true, "net_moment_μB_per_formula_unit": 0.0, "dimensions_of_bonding": 3, "is_polar": false, "nearest_neighbours_Å": {"Y–As": 2.99, "La–As": 3.07}, "neighbours": {"La": "4 As at 3.07 Å, 8 Y at 3.61 Å and 2 La at 3.89 Å", "Y": "6 As (2 at 2.99 and 4 at 3.09 Å), 1 Y at 3.47 Å and 4 La at 3.61 Å [distorted YAs₆ trigonal prism]", "As": "6 Y (2 at 2.99 and 4 at 3.09 Å) and 2 La at 3.07 Å"}, "lowest_mixture_of_other_formulas": [{"formula": "LaAs", "space_group": "Fm-3m", "share_of_atoms": 0.4, "formation_energy_eV_per_atom": -1.834, "structure_is_from": "the Materials Project"}, {"formula": "YAs", "space_group": "Fm-3m", "share_of_atoms": 0.4, "formation_energy_eV_per_atom": -1.831, "structure_is_from": "the Materials Project"}, {"formula": "Y", "share_of_atoms": 0.2}], "energy_above_that_mixture_meV_per_atom": 120}, "notes_on_the_results": {"notes": ["Through its 4 As, La shares edges with 8 Y, and corners with 4 La (La–As–La 135°) and 8 Y. Through its 6 As, Y shares faces with 3 Y, edges with 4 La and 6 Y, and corners with 4 La and 8 Y (Y–As–Y 145°).", "The formation energy is relative to double hcp La, hcp Y (ferromagnetic in r²SCAN+rVV10, unlike the real metal; the moments lower that metal by about 40 meV per Y atom) and grey As.", "Only some starts reach its moments, and DFT often gives such a metal moments that the real one lacks, so this one's may not be real."]}, "run_times": {"relaxation_and_ground_state": ["The learned potential PET-MAD, first guess at the structure, which DFT may not use (10 atoms): 14 s on 4 vCPUs (AMD EPYC).", "r²SCAN+rVV10 single point, 6 runs (10 atoms): from 16 s (180 k-points, spin-polarised, light settings) to 39 s (192 k-points, spin-polarised, light settings) on 4 vCPUs, summing to 2.4 min.", "r²SCAN+rVV10 single point, 12 runs (spin-polarised): from 8 s to 30 s (both of those: 10 atoms, 180 k-points, light settings) on 16 vCPUs, summing to 3.9 min.", "r²SCAN+rVV10 relaxation, 5 runs: from 7 s (10 atoms, 160 k-points, 5 steps) to 44 s (20 atoms, 5×5×5 k-mesh, spin-polarised, 4 steps) on 16 vCPUs, summing to 1.8 min.", "r²SCAN+rVV10 single point with band energies (20 atoms, 180 k-points, bands at 54 k-points, spin-polarised): 35 s on 16 vCPUs (AMD EPYC).", "Together these used 1.9 vCPU-hours."]}}